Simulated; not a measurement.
{"formula": "TlMoOI4", "space_group": "C2", "property": "band gap", "method": {"name": "HSE06, without phonons or spin–orbit coupling", "program": "dft", "known_error": "In our one test on a magnet of a 4d or 5d metal HSE06's gap was about 2 eV wider than the measured one, and in 44 magnetic insulators of 3d metals it missed by 0.7 eV on average."}, "notes": ["Whether the gap is direct is judged in the zone of the magnetic cell, which is twice as large as the crystal's primitive cell and folds its bands.", "Spin–orbit coupling, which is left out, may narrow this gap.", "In our tests on 202 insulators with thallium, it took 0.15 eV off the gap in the median, and up to 1.0.", "An atomic sphere holds only a third to three quarters of a 4d or 5d ion's spin.", "The remaining notes are on the crystal's structure and ground state.", "r²SCAN+U+rVV10 can choose the wrong magnetic order, or give one to a crystal that really has none.", "A U can give moments to a compound with one d electron that really has none, as it does the metal SrVO₃, and VO₂, whose ions really pair."], "caution": "The crystal's structure or ground state is in some doubt; see the notes after the results.", "structure": {"cell": {"a": 14.354, "b": 3.998, "c": 8.214, "beta": 107.22}, "sites": [["Tl", "2a", 0, 0, 0], ["Mo", "2b", 0, 0.4124, 0.5], ["O", "2b", 0, 0.9816, 0.5], ["I", "4c", 0.1384, 0.5031, 0.3347], ["I", "4c", 0.1451, 0.4977, 0.8052]], "relaxed_in": "r²SCAN+U+rVV10 (U = 2.7 eV on Mo)", "starting_structure": "a calculated one from the Open Quantum Materials Database"}, "values": {"band_gap_eV": 1.21, "gap_type": "indirect", "least_direct_gap_eV": 1.26, "band_gap_with_spin_orbit_eV": null, "sizes_of_the_largest_moments_within_atomic_spheres_μB": {"Mo": 0.41}}, "ground_state": {"method": "r²SCAN+U+rVV10", "program": "dft", "energy_above_hull_meV_per_atom": 105, "band_gap_eV": 0.72, "band_gap_with_spin_orbit_eV": 0.56, "magnetic_order": "antiferromagnetic"}, "notes_on_the_results": {"notes": ["HSE06 with spin–orbit coupling isn't set up here for magnets. The change that the coupling makes in r²SCAN+U+rVV10 would leave a gap of 1.06 eV, but what it does to this partly filled shell there needn't hold in HSE06.", "The remaining notes are on the crystal's structure and ground state.", "The gap in r²SCAN+U+rVV10 may be too narrow, but a U on Mo or W can also open a gap in a crystal that is really a metal."]}, "run_times": {"this_property": ["HSE06 single point with band energies (14 atoms, 24 k-points, bands at 5 k-points, spin-polarised): 1.8 min on 16 vCPUs (Intel Xeon).", "HSE06 single point with band energies (14 atoms, 24 k-points, bands at 5 k-points, spin-polarised): 84 s on 32 vCPUs (Intel Xeon).", "PBEsol+U single point, 2 runs (14 atoms, 12 k-points, spin-polarised): 26 to 28 s each on 4 vCPUs (Intel Xeon).", "PBEsol+U search for the lowest filling of the orbitals (14 atoms, 12 k-points, spin-polarised, light settings): 65 s on 4 vCPUs (Intel Xeon).", "Together these used 82 vCPU-minutes."]}}